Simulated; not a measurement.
{"material": "amorphous Hf₀.₉B₀.₁O₁.₉₅ on Si", "family": "amorphous insulators on silicon, germanium and other cubic channels", "design": {"channel": "Si", "host": "Hf", "guest": "B", "share": 0.1, "nitrogen": 0}, "what": "one cell of amorphous Hf₀.₉B₀.₁O₁.₉₅", "formula": "Hf31B4O68", "method": "Quenched from the melt with the learned potential PET-MAD, which also gave the vibrations, and relaxed with its cell in r²SCAN (our DFT code). The gap with vibrations is from one snapshot, so its difference from the gap at rest is noisy. A gap is at Γ. It passes over one filled level for every 20 anions, and up to as many empty ones that are spread over fewer than ten atoms. The optical permittivity is from r²SCAN in VASP.", "check_against_measurements": {"summary": "This method failed its check, against internal photoemission from one group on 12 channels and photoemission from seven groups on silicon. Between channels, a change in the insulator's conduction edge over the channel's valence edge was 0.68 eV off (root mean square), where 0.5 was allowed and predicting no change gives 0.70. A change of insulator was 0.69 eV off for electrons, against 0.64, and 0.87 for holes, against 0.92. Without silica, both were about twice as far off as predicting no change. Against internal photoemission, the conduction edges of insulators other than silica lay 0.5 eV too low on silicon, on average, and 0.5 eV too high on germanium. Barriers for holes were 0.7 eV too high on average, and Al₂O₃'s and HfO₂'s on silicon 0.9 to 2.3 eV too high. Nine of the alloy channels weren't compared, SiGe among them. The channel's gap, which the barrier for electrons subtracts, is unchecked, as are the density, the permittivity and the bonds.", "properties": {}}, "caveats": ["By our own rule, a cell is partly crystallised if its cations' strongest Bragg peak is over half a perfect crystal's. Glassy ones have 0.15 to 0.4 of it, and some lie between.", "The hybrid's gaps of these glasses can miss those of real films by about 2 eV either way. Silica's is 9.9 eV against a measured 8.9 (Afanas'ev and Stesmans, 2000)."], "quench_ps": 13.8, "partly_crystallised": true, "density_g_cm3": 8.437, "optical_permittivity_zz": 3.911, "gap_ev": {"r2scan": 4.565, "hse06": 5.652, "dielectric_dependent_pbe0": 6.461, "dielectric_dependent_pbe0_with_vibrations": 6.173}, "cations": {"B": {"anions_around": 3.25, "median_bond_angstrom": 1.378}, "Hf": {"anions_around": 6.355, "median_bond_angstrom": 2.105}}, "largest_force_left_ev_angstrom": 0.047, "structure_from_learned_potential": {"lattice_angstrom": [[10.974, 0.0, 0.0], [0.0, 10.974, 0.0], [0.0, 0.0, 10.974]], "sites_fractional": [["O", 0.4583, 0.6559, 0.0544], ["Hf", 0.6968, 0.3894, 0.2357], ["Hf", 0.5553, 0.8719, 0.5872], ["O", 0.9932, 0.9928, 0.7928], ["Hf", 0.818, 0.0021, 0.737], ["O", 0.3798, 0.9121, 0.8877], ["O", 0.1149, 0.824, 0.5731], ["Hf", 0.6234, 0.7246, 0.1362], ["O", 0.5766, 0.046, 0.9892], ["O", 0.3566, 0.5164, 0.4545], ["Hf", 0.9112, 0.5975, 0.1621], ["O", 0.0636, 0.2336, 0.9618], ["O", 0.5938, 0.7928, 0.9605], ["O", 0.5908, 0.3428, 0.0859], ["Hf", 0.1219, 0.1379, 0.7845], ["Hf", 0.4979, 0.1931, 0.0681], ["O", 0.4124, 0.9901, 0.6383], ["O", 0.5969, 0.5444, 0.1965], ["Hf", 0.008, 0.8952, 0.9609], ["O", 0.2478, 0.7146, 0.9912], ["O", 0.7136, 0.8942, 0.1692], ["Hf", 0.75, 0.0239, 0.0432], ["O", 0.7443, 0.581, 0.7914], ["O", 0.8249, 0.4379, 0.1009], ["O", 0.8274, 0.8173, 0.7033], ["O", 0.8495, 0.0327, 0.5659], ["O", 0.3041, 0.5388, 0.1889], ["O", 0.2252, 0.4357, 0.9198], ["O", 0.9882, 0.7887, 0.1226], ["O", 0.6862, 0.7786, 0.4907], ["Hf", 0.9912, 0.7276, 0.6575], ["Hf", 0.3593, 0.3462, 0.8106], ["Hf", 0.4528, 0.4707, 0.0837], ["O", 0.6988, 0.1452, 0.1857], ["O", 0.6276, 0.9694, 0.7318], ["O", 0.787, 0.6541, 0.0163], ["O", 0.8202, 0.8955, 0.9256], ["Hf", 0.7203, 0.7457, 0.841], ["O", 0.4197, 0.0919, 0.2031], ["Hf", 0.4148, 0.6161, 0.6182], ["O", 0.3928, 0.7859, 0.5365], ["O", 0.1002, 0.4502, 0.4825], ["O", 0.8454, 0.0517, 0.3211], ["O", 0.8915, 0.6148, 0.5556], ["O", 0.7543, 0.2237, 0.6878], ["Hf", 0.2048, 0.5359, 0.3483], ["B", 0.8665, 0.2627, 0.6443], ["O", 0.042, 0.1911, 0.4069], ["O", 0.7633, 0.7022, 0.2826], ["Hf", 0.3293, 0.7337, 0.1704], ["Hf", 0.0738, 0.8057, 0.285], ["O", 0.1406, 0.0589, 0.6083], ["Hf", 0.1552, 0.3554, 0.0722], ["Hf", 0.1437, 0.5998, 0.8862], ["O", 0.4864, 0.2238, 0.883], ["Hf", 0.2623, 0.9349, 0.5398], ["O", 0.3151, 0.6438, 0.773], ["O", 0.5775, 0.5717, 0.5479], ["Hf", 0.0487, 0.4169, 0.6618], ["Hf", 0.5071, 0.3982, 0.4838], ["O", 0.3331, 0.0613, 0.4133], ["O", 0.934, 0.8595, 0.3945], ["O", 0.7291, 0.3381, 0.8722], ["O", 0.968, 0.2312, 0.7093], ["Hf", 0.8236, 0.4812, 0.917], ["Hf", 0.0002, 0.0339, 0.4724], ["O", 0.3413, 0.3079, 0.0818], ["O", 0.0235, 0.744, 0.8504], ["B", 0.7945, 0.1502, 0.2697], ["O", 0.3023, 0.146, 0.8], ["Hf", 0.4992, 0.1294, 0.3874], ["Hf", 0.978, 0.3551, 0.3787], ["O", 0.0489, 0.5315, 0.0478], ["B", 0.065, 0.1204, 0.0356], ["Hf", 0.7546, 0.8848, 0.3517], ["Hf", 0.4186, 0.7399, 0.8907], ["O", 0.1326, 0.1598, 0.1478], ["O", 0.2395, 0.7204, 0.3334], ["O", 0.6068, 0.9872, 0.4312], ["O", 0.1116, 0.3935, 0.2516], ["Hf", 0.4628, 0.0483, 0.8126], ["O", 0.8305, 0.2642, 0.2987], ["O", 0.9768, 0.4659, 0.827], ["Hf", 0.7463, 0.5996, 0.4529], ["O", 0.4857, 0.7965, 0.2319], ["O", 0.7738, 0.1274, 0.8769], ["O", 0.1844, 0.3186, 0.719], ["O", 0.0405, 0.6281, 0.2971], ["B", 0.7489, 0.2336, 0.8177], ["O", 0.9452, 0.0578, 0.0599], ["O", 0.6762, 0.4267, 0.4199], ["O", 0.8891, 0.3478, 0.5561], ["O", 0.5202, 0.3008, 0.3118], ["O", 0.5386, 0.7379, 0.7301], ["O", 0.5031, 0.226, 0.5362], ["O", 0.2191, 0.8894, 0.1694], ["Hf", 0.2462, 0.0511, 0.2419], ["O", 0.422, 0.4278, 0.6619], ["O", 0.146, 0.9582, 0.3759], ["O", 0.1357, 0.0317, 0.9627], ["O", 0.8554, 0.494, 0.316], ["O", 0.1095, 0.5889, 0.6929], ["O", 0.4583, 0.471, 0.9083]]}, "structure_after_r2scan": {"lattice_angstrom": [[10.632, 0.095, -0.083], [0.095, 11.226, 0.146], [-0.083, 0.146, 10.993]], "sites_fractional": [["O", 0.4439, 0.6554, 0.0399], ["Hf", 0.6894, 0.3993, 0.2441], ["Hf", 0.5585, 0.8708, 0.5912], ["O", 0.0107, 0.9835, 0.7973], ["Hf", 0.8287, 0.9939, 0.7421], ["O", 0.3753, 0.9227, 0.8687], ["O", 0.11, 0.8317, 0.5733], ["Hf", 0.6181, 0.7207, 0.1303], ["O", 0.5778, 0.0395, 0.9842], ["O", 0.3549, 0.52, 0.455], ["Hf", 0.908, 0.5984, 0.1693], ["O", 0.0638, 0.2306, 0.959], ["O", 0.5935, 0.7944, 0.9561], ["O", 0.5864, 0.3413, 0.0999], ["Hf", 0.1258, 0.1391, 0.7825], ["Hf", 0.5102, 0.1871, 0.0721], ["O", 0.4194, 0.9965, 0.6295], ["O", 0.5832, 0.5466, 0.1932], ["Hf", 0.0425, 0.8832, 0.9642], ["O", 0.2213, 0.7429, 0.9799], ["O", 0.7112, 0.887, 0.1633], ["Hf", 0.7594, 0.0108, 0.0365], ["O", 0.7524, 0.5785, 0.804], ["O", 0.8204, 0.4442, 0.1132], ["O", 0.8238, 0.8167, 0.6971], ["O", 0.852, 0.0512, 0.577], ["O", 0.2928, 0.5404, 0.1797], ["O", 0.2333, 0.4413, 0.9289], ["O", 0.9887, 0.7837, 0.1261], ["O", 0.6786, 0.7747, 0.4847], ["Hf", 0.9902, 0.7272, 0.6521], ["Hf", 0.364, 0.3462, 0.813], ["Hf", 0.4449, 0.4685, 0.075], ["O", 0.7005, 0.1354, 0.1674], ["O", 0.6334, 0.9668, 0.7329], ["O", 0.7837, 0.6548, 0.0233], ["O", 0.8344, 0.8863, 0.9249], ["Hf", 0.7307, 0.7418, 0.847], ["O", 0.4247, 0.0929, 0.2079], ["Hf", 0.4117, 0.6183, 0.6197], ["O", 0.3889, 0.7896, 0.5422], ["O", 0.1031, 0.4389, 0.475], ["O", 0.8369, 0.0491, 0.3205], ["O", 0.8919, 0.6082, 0.5594], ["O", 0.7474, 0.2524, 0.6989], ["Hf", 0.2017, 0.5341, 0.3426], ["B", 0.8627, 0.2699, 0.6487], ["O", 0.0398, 0.1836, 0.3968], ["O", 0.7561, 0.6977, 0.2818], ["Hf", 0.3169, 0.7323, 0.1591], ["Hf", 0.0698, 0.8049, 0.2901], ["O", 0.1381, 0.0622, 0.6074], ["Hf", 0.1537, 0.3488, 0.0712], ["Hf", 0.1431, 0.5979, 0.8744], ["O", 0.4965, 0.2241, 0.8864], ["Hf", 0.2609, 0.9424, 0.5412], ["O", 0.3177, 0.6431, 0.7815], ["O", 0.5773, 0.5719, 0.557], ["Hf", 0.0483, 0.4215, 0.6545], ["Hf", 0.5036, 0.3977, 0.4962], ["O", 0.323, 0.0718, 0.414], ["O", 0.9243, 0.8587, 0.3988], ["O", 0.7673, 0.327, 0.8999], ["O", 0.9681, 0.236, 0.7145], ["Hf", 0.8429, 0.4812, 0.9291], ["Hf", 0.9912, 0.0324, 0.4666], ["O", 0.3422, 0.3031, 0.0825], ["O", 0.0162, 0.7377, 0.8415], ["B", 0.7867, 0.1471, 0.2623], ["O", 0.3104, 0.1537, 0.7903], ["Hf", 0.4942, 0.1352, 0.4062], ["Hf", 0.975, 0.3461, 0.3759], ["O", 0.0314, 0.5319, 0.0367], ["B", 0.0721, 0.1164, 0.032], ["Hf", 0.7423, 0.8815, 0.3452], ["Hf", 0.4168, 0.7555, 0.8826], ["O", 0.1349, 0.1599, 0.1473], ["O", 0.2397, 0.7153, 0.3269], ["O", 0.6048, 0.9873, 0.433], ["O", 0.1029, 0.3946, 0.2444], ["Hf", 0.4741, 0.0558, 0.8086], ["O", 0.8151, 0.2586, 0.2976], ["O", 0.9903, 0.4734, 0.8204], ["Hf", 0.7426, 0.599, 0.4554], ["O", 0.4755, 0.7962, 0.2179], ["O", 0.7778, 0.1203, 0.8703], ["O", 0.1859, 0.3257, 0.7228], ["O", 0.0341, 0.6301, 0.3081], ["B", 0.7614, 0.2358, 0.8269], ["O", 0.9581, 0.0448, 0.0562], ["O", 0.6708, 0.4319, 0.4265], ["O", 0.8888, 0.3451, 0.5517], ["O", 0.5135, 0.3008, 0.3291], ["O", 0.5412, 0.7387, 0.7317], ["O", 0.5004, 0.227, 0.5537], ["O", 0.2087, 0.8908, 0.1669], ["Hf", 0.2479, 0.0472, 0.2406], ["O", 0.4186, 0.4334, 0.6654], ["O", 0.1447, 0.9544, 0.3749], ["O", 0.1539, 0.0372, 0.963], ["O", 0.8527, 0.4918, 0.324], ["O", 0.1189, 0.5896, 0.6801], ["O", 0.4728, 0.4611, 0.905]]}, "run_times": ["r²SCAN and HSE06 on the channel's crystal in our DFT code (8 atoms): 26 s on 16 vCPUs (Intel Xeon).", "melt, quench and vibrations of the glass with PET-MAD, 6 runs (103 atoms): 1,745 to 2,161 s each on 4 vCPUs (AMD EPYC).", "r²SCAN relaxation of the glass in our DFT code, 6 runs (103 atoms): 133 to 695 s each on 16 vCPUs (AMD EPYC, Intel Xeon).", "levels of the glass in our DFT code, once with HSE06 and twice with dielectric-dependent PBE0, 6 runs (103 atoms): 471 to 980 s each on 16 vCPUs (AMD EPYC).", "melt and quench of the insulator on the channel with PET-MAD, 10 runs (216 atoms): 718 to 1,140 s each on 16 vCPUs (Intel Xeon).", "r²SCAN relaxation of the stack in our DFT code, 10 runs (216 atoms): 165 to 324 s each on 16 vCPUs (AMD EPYC, Intel Xeon)."]}